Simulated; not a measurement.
{"formula": "AgAu2Al2", "space_group": "P-1", "property": "optical response and colour of a metal", "method": {"name": "r²SCAN", "program": "dft", "known_error": "In our tests on 21 metals, its reflectance near 633 nm missed the measured one by 4 percentage points in the median, but by 19 to 28 in copper, TiN and AuAl₂, and in an earlier test by 38 in VN."}, "notes": ["The spectrum is that of independent particles, without local fields or spin–orbit coupling. The free electrons' damping isn't calculated, but taken as 0.1 eV. The transitions between bands are smeared by 0.1 eV, and their lifetimes, which would smooth peaks and dips, are left out.", "A reflectance is a flat surface's at normal incidence, and the colour is that of its mirror reflection in daylight. They and ε are means over polarisations. The film is free-standing and has that mean ε, and the sunlight is AM1.5G. The sphere is far smaller than the wavelength, and a value for a range is a mean over photon energy.", "r²SCAN puts the filled d bands of Ag and Au too high, so any transitions from them begin too low, in a true metal by some tenths of an eV.", "The lowest plasmon is taken as the first energy at which ε₁ rises through zero with an ε₂ under 2, or under 5 if that zero is sharp. The strongest peak of energy loss can lie far higher. Over 8 eV ε₁ often grazes zero, so the plasmon can be many eV wide, and another zero could have counted. Its energy hasn't been tested against measurement."], "structure": {"cell": {"a": 5, "b": 5.04, "c": 7.148, "alpha": 78.62, "beta": 75.91, "gamma": 78.5}, "sites": [["Ag", "2i", 0.1231, 0.2398, 0.1999], ["Au", "2i", 0.1181, 0.2566, 0.6127], ["Au", "2i", 0.4662, 0.4256, 0.8228], ["Al", "2i", 0.2931, 0.9308, 0.9112], ["Al", "2i", 0.3345, 0.7766, 0.5089]], "relaxed_in": "r²SCAN", "starting_structure": "a calculated one from the Alexandria database"}, "values": {"unscreened_plasma_energy_of_free_electrons_eV": 5.65, "least_unscreened_plasma_energy_over_polarisations_eV": 5.03, "polarisation_of_plasmon_and_onset": "in the direction in which the crystal conducts best", "lowest_plasmon_eV": 11.77, "interband_onset_eV": null, "reflectance_percent": {"450 nm": 65, "550 nm": 63, "633 nm": 63, "650 nm": 63}, "permittivity_at_633_nm": {"ε1": -7.0, "ε2": 25}, "interband_ε2": {"0.5 eV": 69, "0.75 eV": 49, "1 eV": 41, "1.25 eV": 33, "1.5 eV": 28, "2 eV": 24, "3 eV": 14, "5 eV": 4.2}, "plasmonic_quality_−ε1/ε2_at_633_nm": 0.28, "colour_CIELAB": {"L*": 83, "a*": 0, "b*": -1, "C*": 1}, "sunlight_absorbed_by_an_opaque_piece_percent": 32, "daylight_through_a_10_nm_film_percent": 18, "width_of_hyperbolic_range_eV": 0.0, "absorption_of_a_small_sphere_in_water_um2_per_um3": {"400 to 700 nm": 13, "700 to 1350 nm": 4.1}, "mean_interband_ε2_from_800_to_2500_nm": 42}, "ground_state": {"method": "r²SCAN", "program": "dft", "energy_above_hull_meV_per_atom": 84, "magnetic_order": "none"}, "notes_on_the_results": {"notes": ["The free electrons' plasma energy is 5.65 eV (6.5 at 52° from a, 5.3 at 50° from a and 5.0 at 39° from c). The plasmon is given for light polarised in the direction in which the crystal conducts best. With the transitions between bands, the lowest plasmon lies at 11.77 eV, where that polarisation's ε₁ rises through zero and ε₂, with the free electrons' part, is 2.0.", "For light polarised in the direction in which the crystal conducts best, the ε₂ of the transitions between bands is already over 1 at 0.3 eV, the lowest energy that is looked at, so no onset is given. A clear window, in which it stays under 1 just above the plasmon, is looked for only where the plasmon lies under 5 eV.", "At 633 nm, depending on the polarisation, the reflectance runs from 60 to 66%, a contrast of 6 points.", "The absorption of a small sphere of it in water has no strong, clear peak between 0.5 and 5 eV, but rises to 119 μm² per μm³ by 5 eV. The sphere's plasmon needs ε₁ near −3.5 and a small ε₂."]}, "run_times": {"this_property": ["r²SCAN single point with independent-particle optics (10 atoms, 396 k-points, 115 bands, k·p interpolation between the k-points): 67 s on 16 vCPUs (AMD EPYC)."]}}